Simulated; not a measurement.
{"title": "On bare monoclinic HfO₂(-111), Al(CH₃)₃ converts the oxide: one Hf atom leaves with CH₃ ligands, and the rest of the reagent stays", "sort": "conversion", "process": "A model of a step in thermal atomic layer etching. Materials and reagents are varied systematically, so this pair needn't be a known or workable etch.", "surface": "bare monoclinic HfO₂(-111). The reacting atom is one of the top Hf atoms, chosen for its low coordination. It starts with 6 O as neighbours.", "notation": "Each energy is that of its equation's right side less the left, so it's negative where energy is released. What isn't in square brackets is a gas.", "series": [{"series": "On oxides, Al(CH₃)₃ converts the oxide: a metal atom leaves with CH₃ ligands, and the rest of the reagent stays", "what_changes": "the surface", "here": "bare monoclinic HfO₂(-111)"}, {"series": "On bare monoclinic HfO₂(-111), a reagent converts the oxide: one Hf atom leaves with CH₃ ligands, and the rest of the reagent stays", "what_changes": "the reagent", "here": "Al(CH₃)₃"}, {"series": "On bare monoclinic HfO₂(-111), M(CH₃)₃ converts the oxide: one Hf atom leaves with CH₃ ligands, and the rest of the reagent stays", "what_changes": "the central atom M", "here": "Al"}], "method": {"slab": "The slab was cut from the bulk crystal, with 3 trilayers, of which the lowest is held. Its back is bare and relaxed. For this record DFT relaxed all but the 36 held atoms of the slab's 108 (Hf₃₆O₇₂), in a periodic cell of 11.87 by 12.09 Å at 114° (1.31 nm²) that is 27.5 Å high.", "dft": "Plane-wave PAW DFT in our DFT code, with a cutoff of 570 eV (around which the plane waves fade out), the Γ point alone, Gaussian smearing of 0.02 eV and a dipole correction. Each gas is one molecule in a box, at the same cutoff. Structures were converged on r²SCAN+rVV10's own forces, to 0.03 eV/Å unless a doubt says otherwise, by our optimiser, in which a learned potential only chooses the next point. Each energy is then a single point with a search for lower electronic states, magnetic ones included. The values in HSE06-D3(BJ), rev-vdW-DF2, RPBE and ωB97M-V are such single points on r²SCAN+rVV10's structures, and not those methods' own minima or saddles. RPBE has no dispersion term, so can put a state that dispersion binds, as it does a large adsorbed molecule, far too high.", "search": "Each changed surface was searched with the potential PET-MAD-S 1.6, learned from r²SCAN without spin, with D3(BJ) added, in 528 relaxations from random starts, short hot dynamics, ligands placed anew and hops of anions. Only forms in which every ligand is whole and bonded to some metal atom or the new centre, and no other metal atom has moved by over 1.6 Å, were counted. Those counts include a deeper search, from new starts and with more moves of anions, for the surface with 2 Al in place of its Hf atom, and 2 CH₃ adsorbed. Molecules' shapes and spins were searched with the learned potential OrbMol-v2. DFT relaxed the lowest one or few of each, and its own lowest is given. A lower form may exist."}, "known_errors": ["This sort of step hasn't been checked against measurements on surfaces.", "A search with twice the effort and another seed led DFT to a form of one of the changed surfaces over 0.1 eV lower in 11 of 46 repeated cases (by up to 1.33 eV). Those repeats were made without any deeper search. On halides, slabs with 1.5 to 2.1 times the atoms changed 12 cases' energies by 0.076 eV on average (2.1% of their mean size), and by at most 0.22. VASP, on the same structures and where it found the same total moments, changed 26 cases' energies by 0.035 eV on average (1.3% of their mean size), and by at most 0.18. A finer k-mesh changed 24 cases' energies by 0.007 eV on average (0.2% of their mean size), and by at most 0.08.", "With two or more ligands on the atom, one search alone can miss a far lower form. ", "Molecules and crystals passed our check of the changes between like cases, against measured or tabulated enthalpies, which include the vibrations that these energies lack. r²SCAN+rVV10's mean errors, with their shares of the enthalpies' mean size, were 0.17 eV (5%) for 19 sublimations of halides, 0.10 eV (9%) for 13 gaseous dimers and adducts, 0.31 eV (33%) for 9 gas reactions that each exchange two to four F for Cl (half of it from InF₃ alone) and 0.33 eV (35%) for 4 reactions that form gaseous acetylacetonates. In the first two groups its values mostly lie above the enthalpies. On r²SCAN+rVV10's structures the four shares were 4, 8, 50 and 52% in HSE06-D3(BJ); 11, 10, 39 and 46% in rev-vdW-DF2; 43, 42, 41 and 53% in RPBE; 4, 5, 35 and 24% in ωB97M-V.", "Energies are electronic ones, extrapolated to no smearing, with no zero-point, thermal or entropy terms and no spin–orbit coupling. They hold for this slab and coverage, and the slab's size wasn't varied for this case.", "These are differences between minima. No barrier was calculated, nor any decomposition of the ligands, and each gas is the one written molecule, though some would condense or form larger ones.", "A conversion counts from the free reagent and the bare surface, so it includes the binding of all that stays. The merely adsorbed reagent may lie far lower, so a negative value doesn't show that the oxide is etched."], "values": [{"quantity": "energy of the conversion", "definition": "[the starting surface] + 2 Al(CH₃)₃ → [the surface with 2 Al in place of its Hf atom, and 2 CH₃ adsorbed] + Hf(CH₃)₄", "eV": {"r²SCAN+rVV10": -0.45, "HSE06-D3(BJ)": -0.52, "rev-vdW-DF2": -0.05, "RPBE": 0.68, "ωB97M-V": -0.36}, "agreement": "The 4 methods with dispersion agree on the sign, and span 0.47 eV, or 104% of r²SCAN+rVV10's value. RPBE, without dispersion, has the opposite sign to r²SCAN+rVV10."}], "notes": ["In the search for the surface with 2 Al in place of its Hf atom, and 2 CH₃ adsorbed, the learned potential met a form 0.40 eV below its own lowest, in which a ligand broke up or bonded to another atom than a metal's, and which DFT didn't calculate. That form was passed over, so the state may be metastable."], "states": {"about": "All of these are r²SCAN+rVV10's, unless a key names another method. An atom's number is its place in the cell, and a bonded neighbour is any atom within about 1.3 times the sum of the covalent radii. A slab's gap and edges are those of the whole thin slab at its k-points, surface states and underside included, so they aren't the material's own. Where a molecule has no bound empty level, its LUMO is a state of its box. The dipole is the whole cell's, and is positive where its positive end is on top. Numbers differ from state to state. Positions are those of the reacting atom, its ligands and their bonded neighbours, or of the atoms around a vacancy, with the vacuum along +z.", "each": [{"state": "the starting surface", "formula": "Hf₃₆O₇₂", "bonded_neighbours_Å": {"Hf99": "O106 1.97, O75 1.99, O96 2.11, O78 2.24, O102 2.26, O105 2.26"}, "bonds_that_tie_it_to_the_surface_Å": {"Hf99": [1.97, 1.99, 2.11, 2.24, 2.26, 2.26]}, "bader_charges_e": {"Hf99": 2.69}, "gap_eV": {"r²SCAN+rVV10": 4.56, "HSE06-D3(BJ)": 5.67}, "band_edges_from_the_vacuum_eV": {"r²SCAN+rVV10": {"highest_filled": -6.86, "lowest_empty": -2.3}, "HSE06-D3(BJ)": {"highest_filled": -7.54, "lowest_empty": -1.87}}, "dipole_e_Å": 0.0, "positions_Å": "O75 -0.26 2.71 12.28; O78 -3.05 3.57 12.62; O96 0.09 5.15 13.83; Hf99 -1.19 3.47 13.87; O102 -2.40 1.60 14.22; O105 -2.34 5.36 14.33; O106 0.33 2.60 14.77"}, {"state": "Al(CH₃)₃", "formula": "AlC₃H₉", "bonded_neighbours_Å": {"Al1": "C2 1.95, C10 1.95, C6 1.95"}, "bader_charges_e": {"Al1": 2.35, "C10": -0.75}}, {"state": "the surface with 2 Al in place of its Hf atom, and 2 CH₃ adsorbed", "formula": "Al₂Hf₃₅C₂H₆O₇₂", "other_starts_relaxed_by_dft_lie_higher_by_eV": [0.04, 0.08, 0.08, 0.32], "bonded_neighbours_Å": {"Al108": "O105 1.72, O75 1.75, O101 1.75, O78 1.81", "Al109": "O105 1.74, O96 1.80, O104 1.87, C110 1.94"}, "bonds_that_tie_it_to_the_surface_Å": {"Al108": [1.72, 1.75, 1.75, 1.81], "Al109": [1.74, 1.8, 1.87]}, "ligands'_bonds_to_metal_atoms_Å": ["CH₃: C110–Al109 1.94", "CH₃: C114–Hf89 2.24"], "bader_charges_e": {"Al108": 2.57, "Al109": 2.51, "C110": -0.74, "C114": -0.5, "sum over the ligands": -1.36}, "gap_eV": {"r²SCAN+rVV10": 3.62, "HSE06-D3(BJ)": 4.59}, "band_edges_from_the_vacuum_eV": {"r²SCAN+rVV10": {"highest_filled": -6.36, "lowest_empty": -2.75}, "HSE06-D3(BJ)": {"highest_filled": -6.92, "lowest_empty": -2.33}}, "dipole_e_Å": -0.28, "positions_Å": "O75 -0.27 2.41 12.27; O78 -2.92 3.52 12.77; Hf89 -4.29 2.06 13.60; O96 0.45 5.91 14.58; O101 -2.27 1.37 14.11; O104 -2.10 5.59 14.41; O105 -0.28 3.30 14.68; Al108 -1.43 2.79 13.52; Al109 -0.72 4.82 15.41; C110 -0.90 5.02 17.33; H111 -1.13 6.05 17.61; H112 -1.70 4.39 17.73; H113 0.02 4.74 17.85; C114 -4.16 2.73 15.74; H115 -3.28 3.32 16.02; H116 -5.03 3.27 16.12; H117 -4.07 1.80 16.32"}, {"state": "Hf(CH₃)₄", "formula": "HfC₄H₁₂", "bonded_neighbours_Å": {"Hf1": "C10 2.19, C6 2.19, C14 2.19, C2 2.19"}, "bader_charges_e": {"Hf1": 2.28, "C2": -0.54, "C6": -0.54, "C10": -0.54, "C14": -0.54}, "homo_lumo_gap_eV": {"r²SCAN+rVV10": 5.08, "HSE06-D3(BJ)": 6.06}, "positions_Å": "Hf1 8.28 8.61 8.86; C2 7.05 6.81 9.03; H3 7.47 6.09 9.75; H4 6.03 7.04 9.38; H5 6.95 6.29 8.08; C6 7.37 9.99 7.41; H7 7.28 9.53 6.42; H8 6.37 10.30 7.72; H9 7.97 10.90 7.30; C10 8.41 9.60 10.82; H11 7.42 9.87 11.20; H12 8.87 8.95 11.57; H13 9.00 10.52 10.77; C14 10.29 8.07 8.19; H15 10.29 7.67 7.17; H16 10.97 8.93 8.20; H17 10.75 7.30 8.83"}]}, "run_times": ["r²SCAN+rVV10 relaxation in our DFT code, with the learned potential PET-MAD choosing the steps, 6 runs (108 to 117 atoms): 40 to 214 s each on 16 vCPUs (AMD EPYC, Intel Xeon).", "r²SCAN+rVV10 single point in our DFT code, with a search for lower electronic states, 6 runs (108 to 117 atoms): 88 to 211 s each on 16 vCPUs (AMD EPYC, Intel Xeon).", "search for low forms with the learned potential PET-MAD and D3(BJ), 3 runs (111 to 117 atoms): 1,664 to 3,877 s each on 16 vCPUs (AMD EPYC, Intel Xeon).", "search for low forms with the learned potential PET-MAD and D3(BJ), 2 runs (108 to 111 atoms): 1,807 to 2,414 s each on 32 vCPUs (AMD EPYC).", "rev-vdW-DF2 single point in our DFT code, with a search for lower electronic states, 2 runs (108 to 117 atoms): 42 to 65 s each on 16 vCPUs (AMD EPYC).", "RPBE single point in our DFT code, with a search for lower electronic states, 2 runs (108 to 117 atoms): 43 to 58 s each on 16 vCPUs (AMD EPYC).", "HSE06-D3(BJ) single point in our DFT code, with a search for lower electronic states, 2 runs (108 to 117 atoms): 19 to 31 s each on one H200.", "ωB97M-V single point in our DFT code, with a search for lower electronic states, 2 runs (108 to 117 atoms): 45 to 47 s each on one H200.", "search for a molecule's low forms with the learned potential OrbMol-v2, 2 runs (13 to 17 atoms): 18 to 46 s each on 8 vCPUs (AMD EPYC).", "r²SCAN+rVV10 relaxation of a molecule in our DFT code, with the learned potential OrbMol-v2 choosing the steps, 2 runs (13 to 17 atoms): 20 to 26 s each on 16 vCPUs (AMD EPYC).", "r²SCAN+rVV10 single point of a molecule in our DFT code, with a search for lower electronic states, 2 runs (13 to 17 atoms): 50 to 92 s each on 8 vCPUs (AMD EPYC).", "rev-vdW-DF2 single point of a molecule in our DFT code, with a search for lower electronic states, 2 runs (13 to 17 atoms): 33 to 53 s each on 8 vCPUs (AMD EPYC).", "RPBE single point of a molecule in our DFT code, with a search for lower electronic states, 2 runs (13 to 17 atoms): 19 to 34 s each on 8 vCPUs (AMD EPYC).", "HSE06-D3(BJ) single point of a molecule in our DFT code, with a search for lower electronic states (13 atoms): 41 s on 8 vCPUs (AMD EPYC).", "a run of our DFT code that needed more memory (13 atoms): 31 s on 8 vCPUs (AMD EPYC).", "ωB97M-V single point of a molecule in our DFT code, with a search for lower electronic states, 2 runs (13 to 17 atoms): 19 to 21 s each on one H200.", "HSE06-D3(BJ) single point of a molecule in our DFT code, with a search for lower electronic states (17 atoms): 12 s on one H100."]}